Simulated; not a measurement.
{"formula": "NaEuAg2In4", "space_group": "Amm2", "property": "Bader charges", "method": {"name": "r²SCAN, with Bader's analysis of the density", "program": "our DFT code", "known_error": "In our tests on over 100 crystals, our DFT code's and VASP's mean charges of an element differed by 0.01 e in the median, and by about 0.3 e at most, in perchlorates, where our DFT code's match a calculation with all the electrons."}, "notes": ["Sites are numbered by element in the order of the structure's list, and are given only where an element's atoms differ by 0.05 e or more.", "A Bader charge is not an oxidation state: in a salt it's usually smaller, and in an alloy it also counts how the atoms share the space.", "Our own script averages the atoms' charges, and gives any maximum of the density on a bond between two like atoms of a non-metal or metalloid to those atoms.", "Electrons between the atoms, as in an electride, count as an atom's unless the density has a maximum there.", "The remaining notes are on the crystal's structure and ground state.", "r²SCAN puts Eu's filled 4f levels too high, which narrows the gap of a compound of divalent Eu or closes it, and its volume can be 5% too small.", "r²SCAN can choose the wrong magnetic order in a metal."], "caution": "The crystal's structure or ground state is in some doubt; see the notes after the results.", "structure": {"cell": {"a": 7.714, "b": 4.678, "c": 10.797}, "sites": [["Na", "2a", 0, 0, 0], ["Eu", "2b", 0.5, 0, 0.1469], ["Ag", "2a", 0, 0, 0.2834], ["Ag", "2b", 0.5, 0, 0.8579], ["In", "4c", 0.1926, 0, 0.7113], ["In", "4c", 0.2986, 0, 0.4366]], "relaxed_in": "r²SCAN", "starting_structure": "a calculated one from the Open Quantum Materials Database"}, "values": {"mean_charges_e": {"Na": 0.81, "Eu": 1.27, "Ag": -0.72, "In": -0.16}, "charges_of_unlike_sites_e": {"Ag1": -0.68, "Ag2": -0.77}, "mean_basin_volumes_Å3": {"Na": 10.0, "Eu": 21.8, "Ag": 25.1, "In": 28.2}}, "ground_state": {"method": "r²SCAN", "program": "our DFT code", "energy_above_hull_meV_per_atom": 17, "magnetic_order": "ferromagnetic", "kind_of_order_is_decided_in_this_method": false}, "notes_on_the_results": {"notes": ["The remaining notes are on the crystal's structure and ground state.", "The magnetic order is undecided, since the lowest states are too close to rank with confidence."]}, "run_times": {"this_property": ["Our DFT code, r²SCAN single point with Bader charges (8 atoms, 576 k-points, spin-polarised): 82 s on 16 vCPUs (Intel Xeon)."]}}